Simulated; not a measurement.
{"formula": "BaCoO3", "space_group": "P6_3/mmc", "property": "band gap", "method": {"name": "HSE06, without phonons or spin–orbit coupling", "program": "dft", "known_error": "In our tests on 44 magnetic insulators of 3d metals, HSE06 missed the measured gap, mostly an edge of absorption, by 0.7 eV on average, and was usually too wide."}, "notes": ["The least direct gap is taken within one spin.", "HSE06's band edges were sought on its k-mesh, at points where the ground state's bands lie at or near their edges, and where its own levels pointed to a narrower gap. So a place that symmetry doesn't fix is usually taken from those bands, and is only rough.", "Excitations within a partly filled d shell can absorb light far below this gap.", "Coordinates of k are in the reciprocal axes of the conventional cell.", "The remaining notes are on the crystal's structure and ground state.", "r²SCAN+U can choose the wrong magnetic order, or give one to a crystal that really has none."], "caution": "The crystal's structure or ground state is in some doubt; see the notes after the results.", "values": {"band_gap_eV": 2.7, "gap_type": "indirect", "valence_top_at": "Γ", "conduction_bottom_at": "near k = (0, 0, 0.4)", "least_direct_gap_eV": 2.74, "least_direct_gap_at": "Γ", "sizes_of_the_largest_moments_within_atomic_spheres_μB": {"Co": 0.99}}, "measured": ["Measured: ordered moment 0.53 μB (hexagonal, chains of face-sharing CoO6 octahedra, for Co, neutron powder diffraction).", "Measured: ordered moment 0.53 μB (for Co, by neutron diffraction, on a powder)."], "structure": {"cell": {"a": 5.668, "c": 4.76}, "sites": [["Ba", "2c", "1/3", "2/3", 0.25], ["Co", "2a", 0, 0, 0], ["O", "6h", 0.8523, 0.7046, 0.25]], "relaxed_in": "r²SCAN+U (U = 2.3 eV on Co)", "starting_structure": "a calculated one from the Materials Project"}, "ground_state": {"method": "r²SCAN+U", "program": "dft", "energy_above_hull_meV_per_atom": 0, "band_gap_eV": 1.35, "magnetic_order": "ferromagnetic", "kind_of_order_is_decided_in_this_method": false}, "notes_on_the_results": {"notes": ["Both edges belong to the minority spin.", "The remaining notes are on the crystal's structure and ground state.", "The magnetic order is undecided, since the lowest states are too close to rank with confidence.", "The gap depends on the order: in r²SCAN+U and on the same k-points, another state, with opposed spins and no net moment, has a gap that is 0.05 eV wider."]}, "run_times": {"this_property": ["HSE06 single point with band energies (10 atoms, 75 k-points, bands at 2 k-points, spin-polarised): 3.8 min on 16 vCPUs (Intel Xeon)."]}}